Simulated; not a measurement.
{"formula": "ScNiB4", "space_group": "I4/mmm", "property": "Bader charges", "method": {"name": "r²SCAN, with Bader's analysis of the density", "program": "our DFT code", "known_error": "In our tests on over 100 crystals, our DFT code's and VASP's mean charges of an element differed by 0.01 e in the median, and by about 0.3 e at most, in perchlorates, where our DFT code's match a calculation with all the electrons."}, "notes": ["Sites are numbered by element in the order of the structure's list, and are given only where an element's atoms differ by 0.05 e or more.", "A Bader charge is not an oxidation state: in a salt it's usually smaller, and in an alloy it also counts how the atoms share the space.", "Our own script averages the atoms' charges, and gives any maximum of the density on a bond between two like atoms of a non-metal or metalloid to those atoms.", "Electrons between the atoms, as in an electride, count as an atom's unless the density has a maximum there."], "caution": "The crystal's structure or ground state is in some doubt; see the notes after the results.", "values": {"mean_charges_e": {"Sc": 1.77, "Ni": -0.13, "B": -0.41}, "charges_of_unlike_sites_e": {"B1": -0.36, "B2": -0.46}, "mean_basin_volumes_Å3": {"Sc": 10.2, "Ni": 11.2, "B": 8.7}}, "structure": {"cell": {"a": 7.33, "c": 8.355}, "sites": [["Sc", "4d", 0, 0.5, 0.25], ["Sc", "4e", 0, 0, 0.3011], ["Ni", "8i", 0.2286, 0, 0], ["B", "16l", 0.2243, 0.3888, 0], ["B", "16m", 0.2311, 0.2311, 0.154]], "relaxed_in": "r²SCAN", "starting_structure": "a guess, made by putting other elements into another crystal's structure, and relaxing or resizing it with learned potentials"}, "ground_state": {"method": "r²SCAN", "program": "our DFT code", "energy_above_hull_meV_per_atom": 74, "magnetic_order": "none"}, "notes_on_the_results": {"notes": ["The remaining notes are on the crystal's structure and ground state.", "The crystal lies 74 meV per atom above another structure of this formula, one from the Materials Project in space group Pbam."]}, "run_times": {"this_property": ["Our DFT code, r²SCAN single point with Bader charges (24 atoms, 384 k-points): 36 s on 16 vCPUs (Intel Xeon)."]}}